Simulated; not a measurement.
{"formula": "KSr2NpO5", "space_group": "Immm", "property": "effective masses", "method": {"name": "r²SCAN without spin–orbit coupling or phonons, as the bare bands' conductivity masses, averaged over each edge's carriers at 300 K", "program": "The DFT code and BoltzTraP2 26.3.1"}, "notes": ["A carrier's mass is the harmonic mean over directions.", "The distance to the next band is the least at one k-point, among the states within 0.1 eV of the edge.", "The masses are averaged over magnetic domains.", "The moments are held in their order, which a real crystal may have lost at 300 K. Another order, even of nearly the same energy, can halve or double a heavy mass.", "Values are capped at 50 mₑ. A heavier mass is only rough, and the interpolation's noise can make it far too light.", "In reality an actinide's 5f bands are much changed by spin–orbit coupling and by correlation, which are left out, so the figures for any edge that is made of them are only a rough guide.", "The remaining notes are on the crystal's structure and ground state.", "A partly filled 5f shell has several states in r²SCAN, and a calculation can end in one that is up to 0.1 eV per atom above the lowest, with another gap and another ranking of the magnetic orders.", "The ground state's moments on neptunium are the spins alone, without the orbital moments that spin–orbit coupling brings. The real moments on neptunium, and their order, may be quite different, or they may vanish.", "r²SCAN puts the filled 5f levels of neptunium too high and the empty ones too low, so the real gap may be much wider than r²SCAN's, as it was by 1.5 to 2 eV in our tests of three dioxides.", "With spin–orbit coupling a gap in r²SCAN is usually too narrow, so it needn't be nearer the real one than the gap without.", "r²SCAN can choose the wrong magnetic order, or give one to a crystal that really has none."], "caution": "Some of these results are doubtful; see the notes after them.", "values": {"electron_mass_mₑ": 33, "electron_masses_by_direction_mₑ": {"along b": 25, "along c": 26, "along a": "over 50"}, "electron_density_of_states_mass_mₑ": 25, "effective_density_of_conduction_states_at_300_K_per_cm3": 3.2e+21, "distance_to_the_next_conduction_band_of_its_spin_eV": 0.0, "hole_mass_mₑ": "over 50", "hole_masses_by_direction_mₑ": {"along b": 19, "along a": "over 50", "along c": "over 50"}, "hole_density_of_states_mass_mₑ": 18, "effective_density_of_valence_states_at_300_K_per_cm3": 1.9e+21, "distance_to_the_next_valence_band_of_its_spin_eV": 0.51}, "structure": {"cell": {"a": 4.342, "b": 6.249, "c": 11.764}, "sites": [["K", "2a", 0, 0, 0], ["Sr", "4j", 0.5, 0, 0.2791], ["Np", "2c", 0.5, 0.5, 0], ["O", "2d", 0.5, 0, 0.5], ["O", "8l", 0, 0.2225, 0.3638]], "relaxed_in": "r²SCAN", "starting_structure": "a calculated one from the Alexandria database"}, "ground_state": {"method": "r²SCAN", "program": "dft", "energy_above_hull_meV_per_atom": 50, "magnetic_order": "antiferromagnetic"}, "notes_on_the_results": {"notes": ["Electrons: 24.8 mₑ along b, 26.4 along c and 79 along a, with a harmonic mean of 33.0. Their density-of-states mass, with all bands and valleys, is 25.3 mₑ. At the edge's own wavevector, the next band of its spin lies 0.09 eV higher. Among the states within 0.1 eV of the edge, that vertical distance falls to zero.", "Holes: 19.0 mₑ along b, 310 along a and 310 along c, with a harmonic mean of 51. Their density-of-states mass, with all bands and valleys, is 18.1 mₑ. At the edge's own wavevector, the next band of its spin lies 0.65 eV lower. Among the states within 0.1 eV of the edge, that vertical distance falls to about 0.51 eV.", "The gap of these bands, 1.19 eV, is well under HSE06's, 3.25, so their edges may be other states than the real ones, or have other shapes.", "The magnetic cell is twice as large as the crystal's primitive cell. That folds the bands, so the next band can be the same one, brought from another wavevector."], "on_the_method": {"known_error": "We have no test on magnets or on bands as narrow as its electrons' and holes', whose masses depend strongly on the functional, and whose real carriers often hop as small polarons."}}, "run_times": {"this_property": ["r²SCAN single point with band energies, 5 runs (18 atoms, 144 k-points, spin-polarised): from 24 s (bands at 58 k-points) to 2.4 min (bands at 320 k-points) on 16 vCPUs, summing to 5.0 min.", "BoltzTraP2, band interpolation and Boltzmann transport (18 atoms, 10 bands, 91 irreducible k-points): 5 s on 4 vCPUs (Intel Xeon).", "Together these used 80 vCPU-minutes."]}}